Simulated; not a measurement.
{"material": "amorphous Sb₄₃Te₅₇", "family": "infrared chalcogenide glasses", "design": {"base": "Sb", "second": "Te", "second_percent": 57, "third": null, "third_percent": 0, "fourth": null, "fourth_percent": 0}, "nominal_atomic_percent": {"Sb": 43.0, "Te": 57.0}, "method": "One cell of this glass, which learned potentials quenched from the melt and DFT then relaxed. One cell's values scatter about the glass's. The melts were cooled under a load, which was chosen to bring six trial glasses near their measured densities. So fast a quench leaves more disorder than a real glass has, and the composition may really crystallise or unmix. VASP then calculated the cells in r²SCAN+rVV10 at one k-point, without spin. A cell counts as relaxed if no force is over 0.15 eV/Å. A learned potential proposes how the ions follow a strain or a field, and directions in which it slides are pinned. That can leave one cell's modulus a fifth too high. The moduli are Voigt's averages, an upper bound. Neighbours are counted within 0.4 Å of the sum of their covalent radii but not across four-membered rings, and their means are over the atoms. The mean bond length averages each kind of bond's median. The formation energy is from the elements' crystals and molecules, whose runs had their own cutoff and k-meshes, with no correction. The electrons' responses are plain r²SCAN's. The spectrum is of independent electrons on a finer mesh, with the empty bands raised by HSE06's shift. Tauc's line is fitted where α is 100,000 to 400,000 per cm. The index is at 1550 nm, from that spectrum alone. The index leaves out the defects' absorption, below the Tauc gap or under 0.25 eV in r²SCAN. A nearly gapless cell's index can be a fifth from the others'.", "check_against_measurements": {"summary": "Against measurements on chalcogenide films and glasses, this method's mean error, and its root-mean-square error in a change, were: density 3% low and 4% (32 cases, and 1 with no value); Young's modulus 14% low and 20% (32 cases); index 7% high and 11% (18 cases); dielectric constant κ 4% high and 24% (8 cases, and 2 with no value); Tauc gap 22% low and 29% (27 cases). Over amorphous materials of all sorts, they were 1% high and 2% for 50 bond lengths, and 1% high and 13% for 53 coordination numbers. Between like materials the Tauc gap did no better than predicting no change. There were too few cases to judge dielectric constant κ. No formation energy or thermal conductivity was compared.", "properties": {"density": {"bar": "met", "least_change_taken_as_resolved": "10%"}, "Young's modulus": {"bar": "missed, with an error in a change of 20%, against a bar of 13% and 44% for predicting no change", "least_change_taken_as_resolved": "22%"}, "refractive index": {"bar": "missed, with an error in a change of 11%, against a bar of 3.5% and 22% for predicting no change", "least_change_taken_as_resolved": "13%"}, "mean bond length": {"bar": "missed, with an error in a change of 2.7% among films, against a bar of 2% and 22% for predicting no change", "least_change_taken_as_resolved": "4%"}, "mean coordination number": {"bar": "missed, with an error in a change of 13% (15% among films), against a bar of 10% and 69% for predicting no change", "least_change_taken_as_resolved": "17%"}}, "failed": {"Tauc gap, between like materials": "an error in a change of 29%, against a bar of 9% and 24% for predicting no change"}}, "atoms_in_the_cell": {"Sb": 44, "Te": 58}, "density_g_per_cm3": 5.956, "youngs_modulus_gpa": 21.851, "mean_coordination": 2.588, "mean_bond_length_angstrom": 2.896, "formation_energy_ev_per_atom": 0.011, "refractive_index": 5.348, "tauc_gap_ev": 0.582, "bulk_modulus_gpa": 18.909, "shear_modulus_gpa": 8.357, "hse06_gap_between_levels_at_gamma_ev": 0.834, "failures": ["It gave no response to a field. The electrons didn't reach self-consistency."], "structure_from_the_learned_potential": {"cubic_cell_side_angstrom": 15.063, "positions_angstrom": {"Sb": [[8.343, 0.374, 9.897], [11.64, 7.679, 3.887], [3.875, 0.914, 11.662], [12.097, 11.672, 7.621], [6.581, 14.095, 13.952], [14.903, 13.367, 10.659], [11.985, 1.498, 12.426], [3.108, 8.753, 0.835], [3.926, 7.7, 13.256], [10.905, 12.827, 10.046], [8.791, 4.443, 8.486], [9.487, 10.399, 4.027], [7.648, 7.16, 9.173], [0.986, 4.197, 0.595], [11.388, 13.963, 2.302], [3.747, 7.536, 9.098], [13.667, 0.484, 14.526], [0.242, 1.749, 3.155], [4.686, 10.295, 6.629], [1.354, 0.677, 5.595], [5.468, 10.496, 0.736], [8.393, 1.501, 5.808], [0.986, 3.118, 9.358], [3.72, 13.307, 3.67], [14.851, 12.078, 0.868], [11.27, 7.566, 10.297], [0.852, 11.617, 5.703], [3.754, 2.263, 5.896], [8.515, 5.045, 4.099], [0.235, 6.238, 12.016], [4.849, 6.515, 1.837], [0.736, 5.078, 5.817], [12.354, 4.906, 14.698], [4.433, 2.313, 1.742], [12.288, 4.872, 6.984], [1.974, 9.256, 7.044], [12.112, 11.653, 3.923], [12.969, 11.431, 11.594], [8.12, 12.899, 4.527], [4.904, 2.289, 9.384], [9.007, 2.021, 14.863], [8.29, 8.528, 1.329], [2.949, 12.162, 12.695], [0.203, 8.327, 3.322]], "Te": [[6.625, 6.842, 14.673], [14.293, 13.436, 7.548], [5.582, 6.163, 10.816], [2.535, 7.433, 4.976], [9.198, 9.871, 6.876], [5.153, 10.177, 12.771], [12.891, 7.654, 12.63], [12.388, 12.995, 14.586], [10.181, 1.506, 8.009], [9.178, 6.937, 12.234], [7.253, 3.637, 1.964], [7.522, 3.051, 10.714], [4.905, 10.223, 9.493], [10.689, 14.077, 5.231], [13.495, 5.602, 3.562], [6.222, 0.161, 7.937], [5.706, 13.542, 11.34], [2.265, 0.642, 8.968], [5.34, 0.554, 4.107], [14.394, 2.412, 6.496], [10.211, 4.427, 12.868], [5.824, 7.297, 6.942], [8.011, 0.369, 1.906], [10.507, 3.019, 4.569], [3.216, 4.035, 3.735], [13.574, 9.84, 9.264], [2.743, 3.752, 11.575], [11.629, 4.675, 9.779], [14.494, 6.371, 7.979], [7.705, 12.212, 7.357], [8.801, 12.733, 1.371], [1.954, 0.91, 1.057], [10.101, 6.348, 1.774], [6.746, 7.88, 3.679], [5.567, 11.122, 3.663], [13.838, 9.194, 5.597], [14.169, 14.247, 3.409], [11.575, 2.457, 1.05], [10.299, 6.831, 6.348], [2.803, 4.615, 7.753], [9.732, 14.905, 12.985], [14.498, 3.459, 13.317], [8.668, 11.084, 13.044], [3.368, 12.983, 6.516], [9.32, 10.417, 10.433], [0.438, 6.899, 14.84], [1.795, 10.792, 2.98], [4.263, 13.066, 0.418], [0.797, 10.496, 13.729], [0.878, 14.638, 12.989], [3.656, 4.504, 14.847], [5.735, 1.703, 13.846], [10.697, 10.074, 14.608], [13.076, 0.467, 10.019], [13.127, 9.879, 1.637], [1.83, 8.493, 11.298], [2.388, 11.814, 9.815], [6.791, 3.875, 6.319]]}}, "structure_relaxed_by_dft": {"cubic_cell_side_angstrom": 15.265, "positions_angstrom": {"Sb": [[8.411, 0.437, 10.27], [11.646, 7.558, 3.459], [3.893, 0.663, 11.695], [12.455, 11.477, 7.836], [6.7, 14.286, 14.162], [15.198, 13.382, 10.931], [12.123, 1.548, 12.361], [3.492, 9.15, 0.907], [3.636, 7.764, 13.262], [11.154, 12.832, 10.123], [8.762, 4.834, 8.986], [9.578, 10.619, 4.171], [7.215, 7.379, 9.328], [1.011, 4.518, 0.745], [11.597, 0.173, 3.261], [3.525, 7.283, 9.079], [13.632, 0.698, 14.682], [0.363, 1.762, 3.181], [4.651, 10.046, 6.483], [1.347, 0.626, 5.649], [5.822, 10.874, 0.78], [9.174, 1.558, 6.314], [0.837, 2.832, 9.496], [3.799, 13.48, 3.57], [0.385, 12.933, 0.03], [11.518, 7.754, 10.524], [0.925, 11.642, 5.629], [3.774, 2.201, 5.909], [8.786, 5.11, 4.501], [15.117, 6.343, 12.336], [4.9, 6.848, 2.122], [0.588, 5.052, 5.675], [12.314, 5.265, 14.893], [4.434, 2.327, 1.725], [12.504, 4.957, 7.557], [1.889, 9.26, 7.012], [12.334, 11.505, 3.708], [13.134, 11.559, 11.896], [8.549, 13.247, 4.742], [4.936, 2.212, 9.555], [8.943, 2.31, 15.219], [8.318, 8.684, 1.204], [3.228, 12.082, 12.49], [15.258, 8.382, 3.083]], "Te": [[6.537, 6.963, 14.987], [14.734, 13.155, 7.617], [5.287, 6.146, 11.061], [2.279, 7.484, 4.802], [9.19, 9.994, 6.971], [5.212, 10.095, 12.752], [12.909, 7.968, 13.087], [12.857, 13.037, 14.696], [10.567, 2.052, 8.712], [9.101, 6.88, 12.133], [7.268, 3.613, 2.538], [7.343, 2.988, 11.058], [5.007, 10.077, 9.328], [11.065, 14.255, 5.854], [13.693, 5.641, 3.228], [6.549, 0.244, 8.05], [6.2, 13.756, 11.432], [2.248, 0.457, 8.959], [5.383, 0.475, 4.228], [14.541, 2.344, 6.542], [10.222, 4.527, 13.056], [5.566, 7.103, 6.935], [8.34, 0.704, 2.261], [10.963, 3.272, 4.815], [3.133, 3.937, 3.75], [13.873, 9.675, 9.564], [2.602, 3.347, 11.749], [12.715, 5.098, 10.411], [14.571, 6.886, 7.417], [7.706, 12.392, 7.409], [10.017, 13.549, 1.779], [2.086, 0.769, 1.158], [10.005, 6.343, 1.47], [6.868, 7.944, 3.821], [5.93, 11.632, 3.556], [13.669, 9.522, 5.345], [14.289, 14.464, 3.076], [11.599, 2.71, 0.921], [10.386, 6.818, 7.288], [2.516, 4.53, 7.841], [9.835, 0.152, 13.318], [14.674, 3.536, 13.819], [8.687, 11.479, 12.851], [3.436, 12.923, 6.379], [9.486, 10.453, 10.36], [0.622, 7.167, 15.129], [1.799, 10.798, 2.57], [4.389, 13.247, 0.236], [0.923, 10.738, 13.573], [0.765, 14.957, 13.228], [3.667, 4.496, 15.087], [5.557, 1.591, 14.013], [10.268, 10.102, 14.608], [13.344, 0.188, 10.142], [12.691, 9.545, 1.63], [1.635, 8.383, 11.263], [2.636, 11.613, 9.725], [7.27, 3.858, 6.69]]}}, "run_times": ["melt and quench on a learned NEP in LAMMPS, and an anneal on PET-MAD-S 1.6, 6 runs (98 to 102 atoms): 1,034 to 1,215 s each on 4 vCPUs (AMD EPYC).", "r²SCAN+rVV10 relaxation in VASP, 6 runs (98 to 102 atoms): 799 to 2,122 s each on 16 vCPUs (AMD EPYC, Intel Xeon).", "r²SCAN response to a field in VASP (98 atoms): 10,219 s on 16 vCPUs (AMD EPYC).", "r²SCAN+rVV10 elastic constants in VASP, 6 runs (98 to 102 atoms): 957 to 1,372 s each on 16 vCPUs (AMD EPYC, Intel Xeon).", "HSE06 levels in VASP, 4 runs (98 to 102 atoms): 155 to 218 s each on 16 vCPUs (AMD EPYC, Intel Xeon).", "r²SCAN optical spectrum in VASP, 4 runs (98 to 102 atoms): 368 to 546 s each on 16 vCPUs (AMD EPYC, Intel Xeon).", "r²SCAN response to a field in VASP, with no result, 3 runs: 78 to 6,111 s each on 16 vCPUs (AMD EPYC, Intel Xeon)."]}